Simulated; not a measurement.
{"formula": "LaMg2AgAu4", "space_group": "R-3m", "property": "plasma frequency and Fermi velocity", "method": {"name": "r²SCAN", "program": "The DFT code and BoltzTraP2 26.3.1", "known_error": "In our tests on 28 metals, its plasma frequencies missed the measured ones by 13% in the median and were mostly too high, most of all in the magnets Fe and FeSn, at 1.7 and 2.6 times the measured."}, "notes": ["BoltzTraP2 interpolated the bands from 144 irreducible k-points. The sums over the Fermi surface are at 300 K, without spin–orbit coupling. The plasma frequency is Drude's, unscreened. All electrons are taken to have one mean free path λ, which isn't calculated. Correlations that make electrons heavier are left out."], "values": {"plasma_frequency_eV": 4.76, "rms_fermi_velocity_1e5_m_per_s": 6.58, "resistivity_times_mean_free_path_1e-16_ohm_m2": 15.7, "lowest_plasma_frequency_eV": 3.63, "highest_plasma_frequency_eV": 5.24, "resistivity_times_mean_free_path_along_best_axis_1e-16_ohm_m2": 13.5, "resistivity_times_mean_free_path_along_worst_axis_1e-16_ohm_m2": 23.3}, "structure": {"cell": {"a": 4.602, "c": 27.262}, "sites": [["La", "3a", 0, 0, 0], ["Mg", "6c", 0, 0, 0.231], ["Ag", "3b", 0, 0, 0.5], ["Au", "6c", 0, 0, 0.1223], ["Au", "6c", 0, 0, 0.3977]], "relaxed_in": "r²SCAN", "starting_structure": "a calculated one from the Alexandria database"}, "ground_state": {"method": "r²SCAN", "program": "dft", "energy_above_hull_meV_per_atom": 93, "magnetic_order": "none"}, "notes_on_the_results": {"notes": ["The plasma frequency is 5.24 eV in the ab plane and 3.63 along c, with a root mean square of 4.76. On their own k-mesh, these sums have 0.42 states per eV and atom at the Fermi level.", "The resistivity times λ is 13.5 × 10⁻¹⁶ Ω m² in the ab plane and 23.3 along c, with a harmonic mean of 15.7."]}, "run_times": {"this_property": ["r²SCAN single point with band energies (8 atoms, 338 k-points, bands at 50 k-points): 15 s on 4 vCPUs (AMD EPYC).", "r²SCAN single point with band energies, 2 runs (8 atoms, 338 k-points): 9 s (bands at 144 k-points) and 19 s (bands at 320 k-points) on 16 vCPUs (AMD EPYC).", "BoltzTraP2, band interpolation and Boltzmann transport, 2 runs (8 atoms, 5 bands): 7 s (50 irreducible k-points) and 9 s (144 irreducible k-points) on 4 vCPUs (AMD EPYC).", "Together these used 9.5 vCPU-minutes."]}}